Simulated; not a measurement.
{"property": "binding energies and charge levels of a defect pair", "host": "monoclinic HfO₂", "formula": "HfO2", "space_group": "P2_1/c", "defect": "C on a site of O next to Nb on a site of Hf", "symbol": "C_O–Nb_Hf", "method": "The defects' values and the gaps are calculated by DFT, and not measured. The main ones are the hybrid HSE06's, with PBE0's and r²SCAN's beside them where those were obtained. The program is the DFT code, a plane-wave PAW code, at 420 eV, with one mean-value k-point in each supercell. In every functional the cell is held at r²SCAN's lattice, and the host's sites and the distances between them are r²SCAN's. At each charge r²SCAN relaxed many starts in the small cell (sites, bonds made or broken, spins and random moves), and the best of those in the main cell. HSE06 then relaxed the best few at the charges that might be stable, with further starts where a carrier might settle on one atom. PBE0, whose gap is wider, relaxed HSE06's lowest states again. Charged cells have Kumagai and Oba's correction (Phys. Rev. B 89, 195205), by our own code, with the static permittivity. Band edges are the perfect crystal's in the same functional, a hybrid's from a coarse mesh plus r²SCAN's change to a fine one, and they aren't shifted to the measured gap. As a check of the size, r²SCAN's lowest structures were relaxed again in the large cell. There is no spin–orbit coupling, dispersion term or vibrational energy. Each run's spin is collinear and fixed. Open shells with no net spin were tried only on dangling bonds in a covalent crystal, or where some moments had turned over by themselves. Holes on separate anions were mostly tried only with parallel spins, so their net spin is undecided.", "known_error": "Against 60 measured levels of pairs, most of them in Si and none a deep one in an oxide, this method's HSE06 missed by 0.09 eV on average and by at most 0.42, so close levels or spins may be in the wrong order, and 14 of the 60 came out metastable or at or beyond a band's edge. Against 18 measured binding energies HSE06 missed by 0.21 eV on average and by at most 0.74, nearly always binding too strongly. Other functionals' values weren't checked against measurements. Levels in wide-gap oxides and nitrides are probably less sure, since they move with the share of exact exchange. The large cell moved about 95% of r²SCAN's levels and bindings by 0.09 eV or less, though it tends to move a layered host's further. Searching 61 defects again, with three times the random moves, found a lower state in HSE06 for 5 of them, by 0.2 to 0.5 eV, and at 7 of 183 stable charges.", "definitions": "The two parts are nearest neighbours of their kinds of site, and an interstitial lies beside its partner or on an atom beside it. A binding energy is the separate parts' energy less the pair's, so it's positive where they attract. At a fixed charge the parts share it in the cheapest way that their counted states allow, which may leave a hole (h⁺) or an electron (e⁻) to the crystal. At a given Fermi level each has its own stable charge, and electrons come and go at that level. A neutral defect is the lowest of its neutral state and its charged ones with their carriers given to the crystal, at the band's edge or self-trapped. Each charge has the lowest sites, shape and spin that were found for it, so a level may join states on unlike sites. Levels are thermodynamic. Stable charges, structures and unlabelled values are HSE06's. A level at or just beyond an edge is of a localised state, and may lie inside the real gap, above all where HSE06's is too narrow. Another functional's values are for the same charges, from its own valence band, and may lie outside its own gap. They're left out where no such state was obtained in it, or its lowest isn't counted. A state isn't counted if a carrier has over 30% of its weight spread on the far half of the atoms, so shallow, hydrogen-like levels are missing, and such a donor or acceptor shows as charged across the gap. Nor is one in which the host breaks down at an extreme charge, by joining its anions with more holes than the parts bring or by further atoms leaving their sites, though most that have a milder charge's shape do count, as do most pairs with v_O at +2. Such states weren't searched in full. A state's energy is its cell's less the perfect cell's, with its electrons exchanged at the valence band's top and no reservoir for its atoms. Its nearest atoms are in Å from its middle. An atom's moment is the spin in its share of the cell, which can be a neighbour's dangling bond's. A small v is a vacancy.", "notes_with_values_in_HSE06_unless_they_name_another_method": ["Some of these results are doubtful; see the notes after them."], "band_gap_eV": {"HSE06": 5.69, "PBE0": 6.45, "r2SCAN": 4.59}, "binding_energies": {"at_fixed_charge": [{"reaction": "C_O(+6) + Nb_Hf(+1) → C_O–Nb_Hf(+7)", "binding_eV": {"HSE06": -1.07, "PBE0": -1.08, "r2SCAN": -1.06, "r2SCAN_in_the_large_cell": -1.03}}, {"reaction": "C_O(+4) + Nb_Hf(+1) → C_O–Nb_Hf(+5)", "binding_eV": {"HSE06": -0.7, "PBE0": -0.7, "r2SCAN": -0.69, "r2SCAN_in_the_large_cell": -0.79}}, {"reaction": "C_O(+3) + Nb_Hf(+1) → C_O–Nb_Hf(+4)", "binding_eV": {"HSE06": -0.24, "PBE0": -0.24, "r2SCAN": -0.26, "r2SCAN_in_the_large_cell": -0.28}}, {"reaction": "C_O(+2) + Nb_Hf(+1) → C_O–Nb_Hf(+3)", "binding_eV": {"HSE06": 0.54, "PBE0": 0.53, "r2SCAN": 0.31, "r2SCAN_in_the_large_cell": 0.32}}, {"reaction": "C_O(+1) + Nb_Hf(+1) → C_O–Nb_Hf(+2)", "binding_eV": {"HSE06": 0.77, "PBE0": 0.77, "r2SCAN": 0.72, "r2SCAN_in_the_large_cell": 0.72}}, {"reaction": "C_O(-2) + Nb_Hf(+1) → C_O–Nb_Hf(-1)", "binding_eV": {"HSE06": 1.71, "PBE0": 1.72, "r2SCAN": 1.66, "r2SCAN_in_the_large_cell": 1.68}}, {"reaction": "C_O(-2) + Nb_Hf(0) → C_O–Nb_Hf(-2)", "binding_eV": {"HSE06": 0.49, "PBE0": 0.49, "r2SCAN": 0.54, "r2SCAN_in_the_large_cell": 0.55}}, {"reaction": "C_O(-2) + Nb_Hf(-1) → C_O–Nb_Hf(-3)", "binding_eV": {"HSE06": -0.47, "PBE0": -0.48, "r2SCAN": -0.39, "r2SCAN_in_the_large_cell": -0.41}}], "by_fermi_level_in_HSE06": [{"fermi_level": "the host's own trapped hole's", "reaction": "C_O(+6) + Nb_Hf(+1) → C_O–Nb_Hf(+7)", "binding_eV": {"HSE06": -1.07}}, {"fermi_level": "mid-gap", "reaction": "C_O(+3) + Nb_Hf(+1) + 5 e⁻ → C_O–Nb_Hf(-1)", "binding_eV": {"HSE06": 1.29}}, {"fermi_level": "the conduction band's bottom", "reaction": "C_O(-2) + Nb_Hf(-1) → C_O–Nb_Hf(-3)", "binding_eV": {"HSE06": -0.47}}], "between_neutral_defects_in_HSE06": {"binding_eV": {"HSE06": 2.11}, "with_their_carriers_in_the_crystal": []}, "further_apart_in_r2SCAN": {"charge": -1, "about": "Some pairings beyond nearest neighbours, on the nearest pair's kinds of site, each relaxed once at its spin, with no search. A negative energy means that it's bound more strongly.", "pairings": [{"sites_apart_Å": 3.84, "energy_above_the_nearest_pair_eV": {"r2SCAN": 1.22}}, {"sites_apart_Å": 4.02, "energy_above_the_nearest_pair_eV": {"r2SCAN": 1.26}}, {"sites_apart_Å": 4.24, "energy_above_the_nearest_pair_eV": {"r2SCAN": 1.27}}, {"sites_apart_Å": 4.36, "energy_above_the_nearest_pair_eV": {"r2SCAN": 1.32}}, {"sites_apart_Å": 4.45, "energy_above_the_nearest_pair_eV": {"r2SCAN": 1.24}}, {"sites_apart_Å": 4.49, "energy_above_the_nearest_pair_eV": {"r2SCAN": 1.09}}, {"sites_apart_Å": 4.6, "energy_above_the_nearest_pair_eV": {"r2SCAN": 1.27}}, {"sites_apart_Å": 4.92, "energy_above_the_nearest_pair_eV": {"r2SCAN": 1.31}}]}}, "stable_charges_in_HSE06": [7, 5, 4, 3, 2, -1, -2, -3], "charge_transition_levels": [{"transition": "(+7/+5)", "above_valence_band_eV": {"HSE06": 1.88, "PBE0": 2.25, "r2SCAN": 1.08, "r2SCAN_in_the_large_cell": 1.15}, "below_conduction_band_in_HSE06_eV": 3.81}, {"transition": "(+5/+4)", "above_valence_band_eV": {"HSE06": 2.16, "PBE0": 2.54, "r2SCAN": 1.32, "r2SCAN_in_the_large_cell": 1.25}, "below_conduction_band_in_HSE06_eV": 3.53}, {"transition": "(+4/+3)", "above_valence_band_eV": {"HSE06": 2.18, "PBE0": 2.56, "r2SCAN": 1.54, "r2SCAN_in_the_large_cell": 1.51}, "below_conduction_band_in_HSE06_eV": 3.51}, {"transition": "(+3/+2)", "above_valence_band_eV": {"HSE06": 2.55, "PBE0": 2.93, "r2SCAN": 1.59, "r2SCAN_in_the_large_cell": 1.59}, "below_conduction_band_in_HSE06_eV": 3.14}, {"transition": "(+2/-1)", "above_valence_band_eV": {"HSE06": 2.66, "PBE0": 3.04, "r2SCAN": 1.87, "r2SCAN_in_the_large_cell": 1.88}, "below_conduction_band_in_HSE06_eV": 3.03}, {"transition": "(-1/-2)", "above_valence_band_eV": {"HSE06": 4.97, "PBE0": 5.36, "r2SCAN": 4.27, "r2SCAN_in_the_large_cell": 4.28}, "below_conduction_band_in_HSE06_eV": 0.71}, {"transition": "(-2/-3)", "above_valence_band_eV": {"HSE06": 5.48, "PBE0": 5.88, "r2SCAN": 4.69, "r2SCAN_in_the_large_cell": 4.72}, "below_conduction_band_in_HSE06_eV": 0.21}], "levels_of_metastable_charges_between": [{"transition": "(+7/+6)", "above_valence_band_eV": {"HSE06": 2.51, "r2SCAN": 1.73}, "below_conduction_band_in_HSE06_eV": 3.18}, {"transition": "(+6/+5)", "above_valence_band_eV": {"HSE06": 1.24, "r2SCAN": 0.42}, "below_conduction_band_in_HSE06_eV": 4.44}, {"transition": "(+2/+1)", "above_valence_band_eV": {"HSE06": 2.74, "r2SCAN": 2.07}, "below_conduction_band_in_HSE06_eV": 2.94}, {"transition": "(+1/0)", "above_valence_band_eV": {"HSE06": 2.75, "r2SCAN": 1.77}, "below_conduction_band_in_HSE06_eV": 2.94}, {"transition": "(0/-1)", "above_valence_band_eV": {"HSE06": 2.47, "r2SCAN": 1.78}, "below_conduction_band_in_HSE06_eV": 3.22}], "parts_alone": {"C_O": {"stable_charges_in_HSE06": [6, 4, 3, 1, -2], "charge_transition_levels": [{"transition": "(+6/+4)", "above_valence_band_eV": {"HSE06": 2.06, "PBE0": 2.44, "r2SCAN": 1.26, "r2SCAN_in_the_large_cell": 1.26}, "below_conduction_band_in_HSE06_eV": 3.62}, {"transition": "(+4/+3)", "above_valence_band_eV": {"HSE06": 2.62, "PBE0": 3.0, "r2SCAN": 1.74, "r2SCAN_in_the_large_cell": 1.76}, "below_conduction_band_in_HSE06_eV": 3.07}, {"transition": "(+3/+1)", "above_valence_band_eV": {"HSE06": 2.87, "PBE0": 3.25, "r2SCAN": 2.06, "r2SCAN_in_the_large_cell": 2.05}, "below_conduction_band_in_HSE06_eV": 2.82}, {"transition": "(+1/-2)", "above_valence_band_eV": {"HSE06": 2.97, "PBE0": 3.36, "r2SCAN": 2.19, "r2SCAN_in_the_large_cell": 2.2}, "below_conduction_band_in_HSE06_eV": 2.72}], "levels_of_metastable_charges_between": [{"transition": "(+6/+5)", "above_valence_band_eV": {"HSE06": 2.76, "r2SCAN": 1.94}, "below_conduction_band_in_HSE06_eV": 2.93}, {"transition": "(+5/+4)", "above_valence_band_eV": {"HSE06": 1.36, "r2SCAN": 0.58}, "below_conduction_band_in_HSE06_eV": 4.32}, {"transition": "(+3/+2)", "above_valence_band_eV": {"HSE06": 2.95, "PBE0": 3.33, "r2SCAN": 2.12, "r2SCAN_in_the_large_cell": 2.11}, "below_conduction_band_in_HSE06_eV": 2.74}, {"transition": "(+2/+1)", "above_valence_band_eV": {"HSE06": 2.79, "PBE0": 3.17, "r2SCAN": 1.99, "r2SCAN_in_the_large_cell": 1.99}, "below_conduction_band_in_HSE06_eV": 2.9}, {"transition": "(+1/0)", "above_valence_band_eV": {"HSE06": 3.08, "PBE0": 3.48, "r2SCAN": 2.31, "r2SCAN_in_the_large_cell": 2.32}, "below_conduction_band_in_HSE06_eV": 2.61}, {"transition": "(0/-1)", "above_valence_band_eV": {"HSE06": 2.87, "PBE0": 3.24, "r2SCAN": 1.99, "r2SCAN_in_the_large_cell": 2.0}, "below_conduction_band_in_HSE06_eV": 2.82}, {"transition": "(-1/-2)", "above_valence_band_eV": {"HSE06": 2.96, "PBE0": 3.36, "r2SCAN": 2.26, "r2SCAN_in_the_large_cell": 2.28}, "below_conduction_band_in_HSE06_eV": 2.73}]}, "Nb_Hf": {"stable_charges_in_HSE06": [1, 0, -1], "charge_transition_levels": [{"transition": "(+1/0)", "above_valence_band_eV": {"HSE06": 3.75, "PBE0": 4.13, "r2SCAN": 3.15, "r2SCAN_in_the_large_cell": 3.15}, "below_conduction_band_in_HSE06_eV": 1.94}, {"transition": "(0/-1)", "above_valence_band_eV": {"HSE06": 4.51, "PBE0": 4.9, "r2SCAN": 3.76, "r2SCAN_in_the_large_cell": 3.76}, "below_conduction_band_in_HSE06_eV": 1.17}]}}, "states": [{"method": "HSE06", "charge": 7, "stable_for_fermi_levels_eV": [0.0, 1.88], "net_spin_μB": 0, "structure": "One Nb lies on a 7-fold site of Hf, with 6 O at 1.90 to 2.22 Å. One C lies between the sites, with 3 O at 1.27 Å and 2 Hf at 2.50 to 2.83 Å. A 3-fold site of O is empty, 2.29 Å from the Nb and 2.42 Å from the C. Those two atoms are 4.29 Å apart.", "energy_eV": {"HSE06": 11475.416}, "of_which_Kumagai_Oba_correction_eV": 3.881, "nearest_atoms": ["Nb -0.53 0.13 -2.08", "C 0.31 0.48 2.12", "O 0.51 1.15 1.06", "O 0.37 1.06 3.25", "O -0.04 -0.75 2.09", "O 0.63 -1.29 -2.56", "O -1.14 1.46 -3.33", "O 1.08 1.04 -1.47", "O -1.62 -0.94 -0.83", "O -1.65 -0.97 -3.52", "O -1.54 1.61 -0.77", "Hf -1.09 -2.34 0.71", "Hf 2.31 0.46 0.11", "Hf -1.77 0.02 3.43", "O -2.06 1.48 1.89", "O 0.74 -3.01 1.00", "O 2.62 -0.96 1.60", "Hf 1.66 2.88 2.90", "O 3.00 1.60 1.80"], "next_state_found": {"method": "HSE06", "higher_by_eV": {"HSE06": 0.05}, "net_spin_μB": 0, "structure": "One O lies between the sites, with 1 C at 1.27 Å, 1 Nb at 2.08 Å, 7 O at 2.20 to 2.82 Å and 1 Hf at 2.87 Å. One Nb lies 0.47 Å from a 7-fold site of Hf, with 6 O at 1.89 to 2.08 Å. One C lies between the sites, with 3 O at 1.27 to 1.28 Å and 1 Hf at 2.53 Å. A 3-fold site of O is empty, 1.22 Å from the O, 2.37 Å from the Nb and 2.11 Å from the C. A 3-fold site of O is empty, 1.74 Å from the O, 2.42 Å from the Nb and 2.32 Å from the C. The two empty sites are 2.83 Å apart."}}, {"method": "HSE06", "charge": 6, "stable_for_fermi_levels_eV": null, "net_spin_μB": 1, "structure": "One Nb lies on a 7-fold site of Hf, with 6 O at 1.90 to 2.29 Å. One C lies between the sites, with 3 O at 1.27 Å and 3 Hf at 2.51 to 2.84 Å. A 3-fold site of O is empty, 2.27 Å from the Nb and 2.43 Å from the C. Those two atoms are 4.28 Å apart. Of the host's other atoms, these have drawn apart: Hf–O from 2.05 to 2.68 Å. Its largest moments, in μB, are 0.69 on Nb.", "energy_eV": {"HSE06": 11477.925}, "of_which_Kumagai_Oba_correction_eV": 2.841}, {"method": "HSE06", "charge": 5, "stable_for_fermi_levels_eV": [1.88, 2.16], "net_spin_μB": 0, "structure": "One C lies between the sites, with 3 O at 1.39 to 1.47 Å, 1 Nb at 2.29 Å and 3 Hf at 2.66 to 2.82 Å. One Nb lies on a 7-fold site of Hf, with 6 O at 1.86 to 2.22 Å and 1 C at 2.29 Å. A 3-fold site of O is empty, 1.35 Å from the C and 2.20 Å from the Nb. Those two atoms are 2.29 Å apart. Of the host's other atoms, these have drawn apart: Hf–O from 2.14 to 3.08 Å.", "energy_eV": {"HSE06": 11479.168}, "of_which_Kumagai_Oba_correction_eV": 1.761, "nearest_atoms": ["C 0.07 -0.91 -0.43", "Nb 0.86 1.06 0.40", "O -0.21 -2.03 0.34", "O -0.47 -1.06 -1.72", "O 1.51 -0.76 -0.70", "O -0.44 2.23 1.03", "O 2.31 1.96 -0.61", "O 1.42 -0.39 1.75", "O 0.04 1.55 -1.43", "O 1.90 2.02 1.95", "Hf -1.74 0.67 -1.88", "Hf -2.31 -1.74 0.81", "O -3.05 -0.56 -0.77", "O -1.32 -0.95 2.46", "Hf 1.32 -2.23 -2.37", "O -2.72 2.05 -0.67"], "next_state_found": {"method": "HSE06", "higher_by_eV": {"HSE06": 0.05}, "net_spin_μB": 0, "structure": "One O lies between the sites, with 1 C at 1.27 Å, 6 O at 2.25 to 2.90 Å and 2 Hf at 2.30 to 2.33 Å. One Nb lies 0.49 Å from a 7-fold site of Hf, with 6 O at 1.92 to 2.62 Å and 1 C at 2.12 Å. One C lies between the sites, with 2 O at 1.26 to 1.27 Å and 1 Nb at 2.12 Å. A 3-fold site of O is empty, 1.87 Å from the O, 2.39 Å from the Nb and 1.49 Å from the C. A 3-fold site of O is empty, 1.14 Å from the O, 4.09 Å from the Nb and 2.39 Å from the C. The two empty sites are 2.79 Å apart."}}, {"method": "HSE06", "charge": 4, "stable_for_fermi_levels_eV": [2.16, 2.18], "net_spin_μB": 1, "structure": "One Nb lies 0.31 Å from a 7-fold site of Hf, with 6 O at 1.96 to 2.25 Å and 1 C at 2.14 Å. One C lies between the sites, with 2 O at 1.33 to 1.35 Å, 1 Nb at 2.14 Å and 2 Hf at 2.70 to 2.73 Å. A 3-fold site of O is empty, 2.23 Å from the Nb and 1.15 Å from the C. Those two atoms are 2.14 Å apart. Of the host's other atoms, these have drawn apart: Hf–O from 2.14 to 3.12 Å. Its largest moments, in μB, are 0.37 on C, 0.25 on Nb and 0.12 on O.", "energy_eV": {"HSE06": 11481.327}, "of_which_Kumagai_Oba_correction_eV": 1.139, "nearest_atoms": ["Nb -1.09 -0.64 0.63", "C 0.70 -0.21 -0.47", "O 0.78 -0.22 -1.80", "O 1.04 -1.29 0.25", "O -2.43 0.46 1.54", "O -0.06 0.03 2.20", "O -1.82 -2.16 1.75", "O -1.46 -2.05 -0.80", "O -1.85 0.44 -0.97", "Hf 2.23 1.96 0.15", "Hf -0.45 1.66 -2.06", "O 1.34 2.46 -1.72", "O 3.25 0.37 -1.06", "O 0.89 3.30 0.85", "O -1.42 3.04 -0.86", "O 2.75 0.49 1.55", "Hf 2.69 -1.16 -2.45"], "next_state_found": {"method": "HSE06", "higher_by_eV": {"HSE06": 0.03}, "net_spin_μB": 1, "structure": "One C lies between the sites, with 2 O at 1.37 Å, 1 Nb at 2.34 Å and 2 Hf at 2.40 to 2.64 Å. One Nb lies on a 7-fold site of Hf, with 6 O at 1.89 to 2.28 Å and 1 C at 2.34 Å. A 3-fold site of O is empty, 1.00 Å from the C and 2.15 Å from the Nb. Those two atoms are 2.34 Å apart. Of the host's other atoms, these have drawn apart: Hf–O from 2.14 to 3.17 Å. Its largest moments, in μB, are 0.47 on C and 0.10 on Nb."}}, {"method": "HSE06", "charge": 3, "stable_for_fermi_levels_eV": [2.18, 2.55], "net_spin_μB": 0, "structure": "One C lies between the sites, with 2 O at 1.46 to 1.47 Å, 1 Nb at 2.01 Å and 2 Hf at 2.39 to 2.77 Å. One Nb lies 0.40 Å from a 7-fold site of Hf, with 6 O at 1.95 to 2.27 Å and 1 C at 2.01 Å. A 3-fold site of O is empty, 1.02 Å from the C and 2.33 Å from the Nb. Those two atoms are 2.01 Å apart.", "energy_eV": {"HSE06": 11483.503}, "of_which_Kumagai_Oba_correction_eV": 0.62, "nearest_atoms": ["C 0.65 0.12 0.30", "Nb -1.10 -0.86 0.18", "O 0.94 -1.31 0.29", "O 0.21 0.17 1.71", "O -1.43 -2.23 -1.17", "O -2.31 0.33 1.19", "O -1.75 -2.28 1.48", "O -1.76 0.28 -1.37", "Hf 2.27 1.82 -0.13", "Hf -0.33 1.45 -2.46", "O 1.39 2.40 -1.98", "O 2.94 0.36 1.26", "O 0.85 -0.12 -3.02", "O 0.96 3.22 0.56", "Hf 1.83 -1.17 2.45", "O -1.35 2.91 -1.19", "O 3.26 0.28 -1.38"], "next_state_found": {"method": "HSE06", "higher_by_eV": {"HSE06": 0.07}, "net_spin_μB": 0, "structure": "One Nb lies on a 7-fold site of Hf, with 6 O at 2.01 to 2.13 Å and 1 C at 2.10 Å. One C lies 0.97 Å from a 3-fold site of O, with 2 O at 1.44 Å, 1 Nb at 2.10 Å and 2 Hf at 2.46 to 2.64 Å. Those two atoms are 2.10 Å apart. Of the host's other atoms, these have drawn apart: Hf–O from 2.14 to 3.11 Å."}}, {"method": "HSE06", "charge": 2, "stable_for_fermi_levels_eV": [2.55, 2.66], "net_spin_μB": 1, "structure": "One C lies 0.87 Å from a 3-fold site of O, with 1 O at 1.39 Å, 1 Nb at 2.02 Å and 1 Hf at 2.30 Å. One Nb lies on a 7-fold site of Hf, with 6 O at 1.99 to 2.19 Å and 1 C at 2.02 Å. Those two atoms are 2.02 Å apart. Its largest moments, in μB, are 0.63 on C.", "energy_eV": {"HSE06": 11486.052}, "of_which_Kumagai_Oba_correction_eV": 0.235, "nearest_atoms": ["C 0.62 0.79 0.10", "Nb -0.62 -0.79 -0.10", "O 0.49 0.35 1.41", "O -1.17 -2.13 -1.46", "O 1.10 -1.75 0.22", "O -1.54 -2.16 1.18", "O -2.01 0.41 0.92", "O -1.46 0.36 -1.67", "Hf 2.51 2.00 -0.43", "O 3.12 0.47 0.92", "O 1.28 3.51 0.22"], "next_state_found": {"method": "HSE06", "higher_by_eV": {"HSE06": 0.11}, "net_spin_μB": 1, "structure": "One C lies 0.85 Å from a 3-fold site of O, with 1 O at 1.38 Å, 1 Nb at 2.00 Å and 2 Hf at 2.39 to 2.77 Å. One Nb lies on a 7-fold site of Hf, with 6 O at 1.98 to 2.15 Å and 1 C at 2.00 Å. Those two atoms are 2.00 Å apart. Its largest moments, in μB, are 0.56 on C, 0.12 on Nb and 0.11 on O."}}, {"method": "HSE06", "charge": 1, "stable_for_fermi_levels_eV": null, "net_spin_μB": 0, "structure": "One C lies 0.47 Å from a 4-fold site of O, with 1 O at 1.53 Å, 1 Nb at 1.97 Å and 3 Hf at 2.27 to 2.39 Å. One Nb lies on a 7-fold site of Hf, with 6 O at 1.94 to 2.38 Å and 1 C at 1.97 Å. Those two atoms are 1.97 Å apart.", "energy_eV": {"HSE06": 11488.795}, "of_which_Kumagai_Oba_correction_eV": 0.018}, {"method": "HSE06", "charge": 0, "stable_for_fermi_levels_eV": null, "net_spin_μB": 1, "structure": "One C lies on a 4-fold site of O, with 1 Nb at 1.99 Å, 3 Hf at 2.26 to 2.37 Å and 7 O at 2.53 to 2.90 Å. One Nb lies on a 7-fold site of Hf, with 6 O at 1.95 to 2.30 Å and 1 C at 1.99 Å. Those two atoms are 1.99 Å apart. Its largest moments, in μB, are 0.69 on C.", "energy_eV": {"HSE06": 11491.546}, "of_which_Kumagai_Oba_correction_eV": 0}, {"method": "HSE06", "charge": -1, "stable_for_fermi_levels_eV": [2.66, 4.97], "net_spin_μB": 0, "structure": "One C lies on a 4-fold site of O, with 1 Nb at 1.90 Å, 3 Hf at 2.20 to 2.25 Å and 5 O at 2.63 to 2.81 Å. One Nb lies on a 7-fold site of Hf, with 1 C at 1.90 Å and 6 O at 2.03 to 2.28 Å. Those two atoms are 1.90 Å apart.", "energy_eV": {"HSE06": 11494.017}, "of_which_Kumagai_Oba_correction_eV": 0.161, "nearest_atoms": ["C -0.26 -0.66 -0.63", "Nb 0.26 0.66 0.63", "O 1.47 2.15 -0.02", "O 2.00 -0.33 1.00", "O -1.26 1.79 1.66", "Hf -1.87 -1.83 0.29", "Hf -1.45 0.29 -2.28", "O -0.78 -0.81 1.98", "Hf 0.71 -2.27 -1.87", "O 1.04 1.36 2.65", "O -0.87 1.88 -0.93", "O -2.69 -1.19 -1.59", "O 0.10 -0.84 -3.35", "O -0.83 -3.46 -0.90", "O 2.50 -1.26 -1.63", "O 1.51 -2.99 0.00"], "next_state_found": {"method": "HSE06", "higher_by_eV": {"HSE06": 0.14}, "net_spin_μB": 0, "structure": "One C lies on a 4-fold site of O, with 1 Nb at 1.89 Å, 3 Hf at 2.19 to 2.25 Å and 5 O at 2.63 to 2.76 Å. One Nb lies on a 7-fold site of Hf, with 1 C at 1.89 Å and 6 O at 2.02 to 2.32 Å. Those two atoms are 1.89 Å apart."}}, {"method": "HSE06", "charge": -2, "stable_for_fermi_levels_eV": [4.97, 5.48], "net_spin_μB": 1, "structure": "One C lies on a 4-fold site of O, with 1 Nb at 1.99 Å, 3 Hf at 2.15 to 2.20 Å and 4 O at 2.67 to 2.73 Å. One Nb lies on a 7-fold site of Hf, with 1 C at 1.99 Å and 6 O at 2.10 to 2.36 Å. Those two atoms are 1.99 Å apart. Its largest moments, in μB, are 0.74 on Nb.", "energy_eV": {"HSE06": 11498.991}, "of_which_Kumagai_Oba_correction_eV": 0.503, "nearest_atoms": ["C -0.26 -0.67 -0.68", "Nb 0.26 0.67 0.68", "O 1.48 2.23 -0.02", "O 2.06 -0.36 1.02", "Hf -1.84 -1.79 0.26", "Hf 0.71 -2.22 -1.86", "Hf -1.42 0.30 -2.28", "O 1.04 1.36 2.64", "O -1.30 1.87 1.73", "O -0.79 -0.81 1.99", "O -0.89 1.91 -0.96", "O -2.72 -1.15 -1.59", "O 0.13 -0.82 -3.39", "O -0.82 -3.45 -0.90"], "next_state_found": {"method": "HSE06", "higher_by_eV": {"HSE06": 0.11}, "net_spin_μB": 1, "structure": "One C lies on a 4-fold site of O, with 1 Nb at 2.00 Å, 3 Hf at 2.12 to 2.20 Å and 4 O at 2.68 to 2.75 Å. One Nb lies on a 7-fold site of Hf, with 1 C at 2.00 Å and 6 O at 2.10 to 2.29 Å. Those two atoms are 2.00 Å apart. Its largest moments, in μB, are 0.70 on Nb."}}, {"method": "HSE06", "charge": -3, "stable_for_fermi_levels_eV": [5.48, 5.69], "net_spin_μB": 2, "structure": "One Nb lies on a 7-fold site of Hf, with 1 C at 2.14 Å and 6 O at 2.16 to 2.28 Å. One C lies on a 4-fold site of O, with 3 Hf at 2.06 to 2.13 Å and 1 Nb at 2.14 Å. Those two atoms are 2.14 Å apart. Its largest moments, in μB, are 1.35 on Nb.", "energy_eV": {"HSE06": 11504.469}, "of_which_Kumagai_Oba_correction_eV": 1.019, "nearest_atoms": ["Nb -0.45 -0.79 0.57", "C 0.45 0.79 -0.57", "Hf -0.09 2.19 -1.97", "Hf 2.00 -0.31 -1.51", "Hf 1.57 1.73 0.98", "O -2.33 0.26 0.35", "O -1.34 -1.54 -1.26", "O -1.77 -2.36 1.35", "O 0.06 0.70 2.15", "O 1.13 -2.00 -0.45", "O 0.62 -1.88 2.26", "O 2.95 0.35 0.30", "O 1.05 3.41 -0.36", "O 0.97 0.69 -3.29", "O -1.88 1.14 -2.32"], "next_state_found": {"method": "HSE06", "higher_by_eV": {"HSE06": 0.12}, "net_spin_μB": 2, "structure": "One C lies on a 4-fold site of O, with 3 Hf at 2.08 to 2.14 Å, 1 Nb at 2.13 Å and 1 O at 2.66 Å. One Nb lies on a 7-fold site of Hf, with 1 C at 2.13 Å and 6 O at 2.13 to 2.32 Å. Those two atoms are 2.13 Å apart. Its largest moments, in μB, are 1.35 on Nb."}}, {"method": "HSE06", "charge": -4, "stable_for_fermi_levels_eV": null, "net_spin_μB": 1, "structure": "One C lies on a 4-fold site of O, with 3 Hf at 2.05 to 2.16 Å and 1 Nb at 2.11 Å. One Nb lies on a 7-fold site of Hf, with 1 C at 2.11 Å and 6 O at 2.12 to 2.35 Å. Those two atoms are 2.11 Å apart. Its largest moments, in μB, are 0.80 on Nb.", "energy_eV": {"HSE06": 11510.685}, "of_which_Kumagai_Oba_correction_eV": 1.699}, {"method": "HSE06", "charge": -5, "stable_for_fermi_levels_eV": null, "net_spin_μB": 0, "structure": "One C lies on a 4-fold site of O, with 1 Nb at 2.07 Å, 3 Hf at 2.09 to 2.17 Å and 1 O at 2.70 Å. One Nb lies 0.57 Å from a 7-fold site of Hf, with 5 O at 2.04 to 2.45 Å, 1 C at 2.07 Å and 1 Hf at 2.71 Å. Those two atoms are 2.07 Å apart.", "energy_eV": {"HSE06": 11516.696}, "of_which_Kumagai_Oba_correction_eV": 2.549}], "search": {"charges_tried": [-5, -4, -3, -2, -1, 0, 1, 2, 3, 4, 5, 6, 7, 8], "r2SCAN_relaxations_in_the_small_cell": 836, "r2SCAN_relaxations_in_the_main_cell": 84, "HSE06_relaxations": 54}, "host_crystal": {"lattice": "relaxed in r²SCAN", "primitive_cell_Å": ["5.1140 0.0000 -0.0063", "0.0000 5.1815 0.0000", "-0.8642 0.0000 5.2243"], "atoms_Å": ["Hf 0.8923 0.2168 1.5230", "Hf 3.3574 4.9648 3.6950", "Hf 3.7896 2.8075 1.0828", "Hf 0.4602 2.3740 4.1351", "O -0.1845 3.8465 2.7241", "O 4.4343 1.3350 2.4938", "O 4.0022 1.2557 5.1060", "O 0.2476 3.9258 0.1120", "O 1.6318 0.8613 3.4243", "O 2.6180 4.3202 1.7937", "O 2.1859 3.4521 4.4058", "O 2.0639 1.7294 0.8121"], "static_permittivity_in_r2SCAN_xx_yy_zz": [19.8, 18.3, 15.0], "supercells": {"small": {"atoms": 96, "nearest_image_Å": 10.6}, "main": {"atoms": 144, "nearest_image_Å": 12.4, "matrix": [[-1, 2, -1], [1, 2, 1], [2, -1, -1]], "k_point": [0.23, -0.23, -0.208]}, "large": {"atoms": 288, "nearest_image_Å": 15.9}}}, "notes_on_the_results": {"notes_with_values_in_HSE06_unless_they_name_another_method": ["C_O–Nb_Hf(+7) has a charge correction of 3.9 eV, so its energy is less sure.", "C_O–Nb_Hf(+7) fits a point charge poorly, so its correction may be off by 0.2 eV, by a rough estimate.", "C_O–Nb_Hf(+5) fits a point charge poorly, so its correction may be off by 0.2 eV, by a rough estimate.", "C_O(+6) has more of the host's atoms off their sites than at -2, so its further carriers may be held by the rearranged host as much as by the defect.", "C_O(+6) has a charge correction of 3.3 eV, so its energy is less sure.", "C_O(+6) fits a point charge poorly, so its correction may be off by 0.2 eV, by a rough estimate.", "C_O(+2) has another spin within 0.1 eV, so its spin is undecided.", "In HSE06 the host traps a hole by itself, 0.10 eV from the band's edge, so a further one that a defect holds no more than 0.05 eV deeper isn't counted."]}, "run_times": ["search of many r²SCAN relaxations, four at a time, in the small cell, 18 runs (96 atoms): 1,772 to 5,692 s each on 16 vCPUs (AMD EPYC, Intel Xeon).", "r²SCAN relaxation, in the main cell, 93 runs: 77 to 767 s each on 8 vCPUs (AMD EPYC, Intel Xeon).", "HSE06 band edges, in the primitive cell (12 atoms): 17 s on 32 vCPUs (AMD EPYC).", "r²SCAN band edges, in the primitive cell, 2 runs (12 atoms): 8 to 42 s each on 32 vCPUs (AMD EPYC).", "HSE06 relaxation, in the main cell, 55 runs: 7 to 49 s each on one H100.", "r²SCAN relaxation, in the large cell: 94 s on 32 vCPUs (AMD EPYC).", "r²SCAN relaxation, in the large cell, 8 runs: 7 to 16 s each on one H100.", "PBE0 relaxation, in the main cell, 9 runs: 7 to 16 s each on one H100.", "PBE0 band edges, in the primitive cell (12 atoms): 15 s on 32 vCPUs (AMD EPYC)."]}